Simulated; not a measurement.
{"formula": "V2Ni9As", "space_group": "P4/mmm", "property": "magnetic ground state among collinear orders", "method": {"name": "r²SCAN", "program": "dft", "known_error": "On metals of V to Ni other than oxides and halides in our tests, it told rightly whether a magnet has a net moment or is an antiferromagnet in 82 of 96, made strong magnets' net moments 14% too large on average, and gave moments to 13 of 22 that have no magnetic order. Its competing phases and elements may have used any of our builds. Put on one zero, their energies agreed within 0.13 meV per atom in nine of ten, but about one magnetic run in fifty ended in another state."}, "notes": ["The moments are spins alone, and a site's is that within a sphere whose radius is about 0.4 of its atom's shortest bond.", "A label such as Ni1 counts that element's sites, in the structure's order.", "The polarisation is averaged over about 0.1 eV.", "Moments that are too large can reverse the polarisation's sign, as they do in iron.", "In our tests r²SCAN made most magnetic metals' net moments too large, a few by over half. A weak moment can be several times too large, and even a large one may not be real."], "caution": "Some of these results are doubtful; see the notes after them.", "structure": {"cell": {"a": 3.521, "c": 10.678}, "sites": [["V", "2g", 0, 0, 0.3327], ["Ni", "1c", 0.5, 0.5, 0], ["Ni", "2e", 0, 0.5, 0.5], ["Ni", "2h", 0.5, 0.5, 0.3364], ["Ni", "4i", 0, 0.5, 0.1732], ["As", "1a", 0, 0, 0]], "relaxed_in": "r²SCAN", "starting_structure": "a calculated one from the Alexandria database"}, "values": {"magnetic_order": "ferromagnetic", "kind_of_order_is_decided_in_this_method": false, "net_moment_μB_per_formula_unit": 1.83, "magnetisation_T": 0.16, "site_moments_μB": {"V": 0.58, "Ni1": 0.35, "Ni2": -0.04, "Ni3": -0.06, "Ni4": 0.1, "As": 0.04}, "spin_polarisation_at_fermi_level_percent": 42, "list_of_orders": [{"order": "parallel spins", "energy_meV_per_magnetic_atom": 0}, {"order": "spins opposed in none of the V–V pairs at 3.52 Å, all at 3.57 Å and none at 7.10 Å", "energy_meV_per_magnetic_atom": 0.6}, {"order": "spins opposed in all of the V–V pairs at 3.52 Å, all at 3.57 Å and all at 7.10 Å (no moment on Ni)", "energy_meV_per_magnetic_atom": 1.6}, {"order": "spins opposed in all of the V–V pairs at 3.52 Å, all at 3.57 Å and none at 7.10 Å (no moment on Ni)", "energy_meV_per_magnetic_atom": 2.7}]}, "ground_state": {"method": "r²SCAN", "program": "dft", "energy_above_hull_meV_per_atom": 52}, "notes_on_the_results": {"notes": ["By their coarse meshes of k-points, the list's energies can be several meV off.", "The magnetic order is undecided, since the lowest states are too close to rank with confidence. One of them has opposed spins and no net moment, and the values are for another.", "This is the lowest state found from 14 collinear starts. The list's distances and energies, per magnetic atom, are from rougher runs with fewer k-points, on the structure relaxed from parallel spins. With the full k-points, and relaxed only where that promised a gain, the best other state lies within 0.1 meV per magnetic atom of it. The list leaves out further states, from +7.2 up. The atoms that count as magnetic here are all of the V and 1/9 of the Ni."]}}